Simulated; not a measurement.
{"formula": "LiFePO4", "space_group": "Pnma", "property": "magnetic ordering temperature, exchange couplings and magnons", "method": {"name": "r²SCAN+U (U = 2.5 eV on Fe) fit to collinear orders' energies, with a classical Monte Carlo", "program": "The DFT code and UppASD 6.0.2", "known_error": "On oxides and fluorides with a U it was mostly too low, and came within a quarter of the measured ordering temperature for 7 of 9 in our first test but only 1 of 11 in a second, where it gave 0.1 to 2 times the measured one, and it was far too high for a ferromagnetic iodide."}, "notes": ["The couplings are from the energies of collinear orders, with the relaxed crystal held. 15 runs were made, in cells of up to 56 atoms. The k-meshes have 16 to 36 points.", "The magnons are from linear spin-wave theory without anisotropy.", "The Curie–Weiss temperature is much rougher than an ordering temperature, and can have the wrong sign where couplings compete.", "A coupling's neighbours are the number of such pairs that an atom of its first site has, on average.", "With the same couplings, quantum spins S would have mean-field and Curie–Weiss temperatures (S + 1)/S times as large as these classical ones.", "With a U the couplings and magnons may still be too strong. Classical spins order too low, which can hide that in the temperature.", "The remaining notes are on the crystal's structure and ground state.", "In our tests on oxides, the gap in r²SCAN with a U missed measured ones by 0.5 eV on average, and was about as often too wide as too narrow.", "r²SCAN+U can choose the wrong magnetic order, or give one to a crystal that really has none."], "structure": {"cell": {"a": 10.318, "b": 6.01, "c": 4.688}, "sites": [["Li", "4a", 0, 0, 0], ["Fe", "4c", 0.2186, 0.25, 0.4717], ["P", "4c", 0.4063, 0.25, 0.9169], ["O", "4c", 0.044, 0.25, 0.7102], ["O", "4c", 0.4051, 0.25, 0.2419], ["O", "8d", 0.1651, 0.5462, 0.2844]], "relaxed_in": "r²SCAN+U (U = 2.5 eV on Fe)", "starting_structure": "a measured one from the Crystallography Open Database"}, "values": {"neel_temperature_K": 28, "mean_field_temperature_K": 42, "curie_weiss_temperature_K": -56, "model_keeps_the_order": true, "magnon_bandwidth_meV": 6.1, "fastest_magnon_speed_km_per_s": 2.1, "mean_spins_with_what_they_induce_μB": {"Fe": 4.0}, "chief_couplings": [{"pair": "Fe–Fe", "distance_Å": 3.87, "neighbours": 4, "spins": "opposed", "J_meV": -2.54}, {"pair": "Fe–Fe", "distance_Å": 4.69, "neighbours": 2, "spins": "parallel", "J_meV": -0.11}, {"pair": "Fe–Fe", "distance_Å": 5.43, "neighbours": 2, "spins": "opposed", "J_meV": -1.26}, {"pair": "Fe–Fe", "distance_Å": 5.56, "neighbours": 2, "spins": "parallel", "J_meV": -0.02}, {"pair": "Fe–Fe", "distance_Å": 5.78, "neighbours": 2, "spins": "parallel", "J_meV": -0.06}, {"pair": "Fe–Fe", "distance_Å": 6.01, "neighbours": 2, "spins": "parallel", "J_meV": -0.75}, {"pair": "Fe–Fe", "distance_Å": 6.54, "neighbours": 2, "spins": "opposed", "J_meV": -0.02}]}, "measured": ["The measured magnetic order is antiferromagnetic, at 10 K, by neutron diffraction, on a single crystal (Li et al., arXiv:cond-mat/0508480, 2005).", "The measured Néel temperature is 50 K, from magnetic susceptibility and thermal expansion, on a single crystal (Werner et al., arXiv:1903.05169, 2019).", "The measured Weiss temperature is −78 ± 15 K, a mean over directions, from the magnetic susceptibility, on a single crystal (Neef et al., arXiv:1702.01138, 2017).", "A real order can be non-collinear, or repeat over a longer distance than any of the few arrangements that are calculated.", "A measured Weiss temperature is the intercept of a fit, and depends on the range that is fitted and on the crystal field as well as on the exchange.", "Measured: Curie-Weiss temperature -78 K (give or take 15, a mean over directions, from the magnetic susceptibility, on a single crystal).", "Measured: Néel temperature 52 K (olivine, powder, SQUID magnetometry)."], "ground_state": {"method": "r²SCAN+U", "program": "dft", "energy_above_hull_meV_per_atom": 0, "magnetic_order": "antiferromagnetic"}, "notes_on_the_results": {"notes": ["They are fitted to E = −Σ J e·e over pairs of unit vectors, so a positive J favours parallel spins. There are 7 couplings, out to 6.5 Å, which take in those of longer bonds. The fit misses the energies by 0.01 meV per spin, where those energies span 13 meV per spin.", "All of one atom's couplings add up to: Fe +10.8 meV. In such a sum each counts as positive where it favours this order. In the model, parallel spins lie 13 meV per spin above this order, with the structure held.", "In the model this order is stable against every small turn, so no spiral, canting or other order lies lower."]}, "run_times": {"this_property": ["r²SCAN+U single point, 3 runs (28 atoms, 36 k-points, spin-polarised): 25 to 32 s each on 4 vCPUs (AMD EPYC), summing to 86 s.", "r²SCAN+U single point, 12 runs (spin-polarised): from 11 s (28 atoms, 36 k-points) to 23 s (56 atoms, 16 k-points) on 16 vCPUs (AMD EPYC), summing to 3.7 min.", "UppASD, classical Heisenberg Monte Carlo temperature scan with the model's ground state and spin waves (4 spins and 32 couplings per cell, supercells of some thousands of spins): 18 s on 16 vCPUs (Intel Xeon).", "Together these used 69 vCPU-minutes."]}}